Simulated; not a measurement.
{"formula": "CaSc2MoO6", "space_group": "P1", "property": "effective masses", "method": {"name": "r²SCAN+U without spin–orbit coupling or phonons, as the bare bands' conductivity masses, averaged over each edge's carriers at 300 K", "program": "The DFT code and BoltzTraP2 26.3.1"}, "notes": ["A carrier's mass is the harmonic mean over directions.", "The distance to the next band is the least at one k-point, among the states within 0.1 eV of the edge.", "The moments are held in their order, which a real crystal may have lost at 300 K. Another order, even of nearly the same energy, can halve or double a heavy mass.", "Values are capped at 50 mₑ. A heavier mass is only rough, and the interpolation's noise can make it far too light.", "These masses can depend strongly on the U, and with the same U two codes differed by a quarter in one of our tests. Real carriers in such a crystal may hop as small polarons, which are left out.", "The remaining notes are on the crystal's structure and ground state.", "The gap in r²SCAN+U may be too narrow, but a U on Mo or W can also open a gap in a crystal that is really a metal.", "r²SCAN+U can choose the wrong magnetic order, or give one to a crystal that really has none."], "caution": "Some of these results are doubtful; see the notes after them.", "values": {"electron_mass_mₑ": 5.7, "electron_masses_by_direction_mₑ": {"at 21° from c": 2.9, "at 21° from b": 5.6, "normal to the bc plane": "over 50"}, "electron_density_of_states_mass_mₑ": 6.4, "effective_density_of_conduction_states_at_300_K_per_cm3": 4.1e+20, "distance_to_the_next_conduction_band_of_its_spin_eV": 0.9, "hole_mass_mₑ": 17, "hole_masses_by_direction_mₑ": {"at 23° from [101]": 11, "at 15° from b": 23, "at 5° from [10−1]": 29}, "hole_density_of_states_mass_mₑ": 20, "effective_density_of_valence_states_at_300_K_per_cm3": 2.3e+21, "distance_to_the_next_valence_band_of_its_spin_eV": 0.02}, "structure": {"cell": {"a": 5.402, "b": 5.411, "c": 5.706, "alpha": 90.46, "beta": 117.46, "gamma": 119.41}, "sites": [["Ca", "1a", 0, 0, 0], ["Sc", "1a", 0.5546, 0.2761, 0.827], ["Sc", "1a", 0.5669, 0.7886, 0.3512], ["Mo", "1a", 0.9635, 0.4772, 0.444], ["O", "1a", 0.0735, 0.4322, 0.1578], ["O", "1a", 0.0816, 0.2066, 0.6329], ["O", "1a", 0.4554, 0.8895, 0.6401], ["O", "1a", 0.5085, 0.0829, 0.1515], ["O", "1a", 0.7372, 0.6491, 0.1602], ["O", "1a", 0.7655, 0.5666, 0.6336]], "relaxed_in": "r²SCAN+U (U = 2.7 eV on Mo)", "starting_structure": "a calculated one from the Alexandria database"}, "ground_state": {"method": "r²SCAN+U", "program": "dft", "energy_above_hull_meV_per_atom": 74, "magnetic_order": "antiferromagnetic"}, "notes_on_the_results": {"notes": ["Electrons: 2.93 mₑ at 21° from c, 5.58 at 21° from b and 310 normal to the bc plane, with a harmonic mean of 5.73. Their density-of-states mass, with all bands and valleys, is 6.42 mₑ. At the edge's own wavevector, the next band of its spin lies 0.90 eV higher. Among the states within 0.1 eV of the edge, that vertical distance is no smaller.", "The magnetic cell is twice as large as the crystal's primitive cell. That folds the bands, so the next band can be the same one, brought from another wavevector."], "on_the_method": {"known_error": "We have no test on magnets or on bands as narrow as its electrons' and holes', whose masses depend strongly on the functional and the U, and whose real carriers often hop as small polarons."}}, "run_times": {"this_property": ["r²SCAN+U single point with band energies, 6 runs (20 atoms, 196 k-points, spin-polarised): from 20 s (bands at 1 k-point) to 2.1 min (bands at 320 k-points) on 16 vCPUs (AMD EPYC), summing to 7.4 min.", "BoltzTraP2, band interpolation and Boltzmann transport (20 atoms, 6 bands, 392 irreducible k-points): 11 s on 4 vCPUs (AMD EPYC).", "Together these used 2.0 vCPU-hours."]}}